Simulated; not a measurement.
{"reaction": "[LaBr3]2 → 2 LaBr3", "what": "Splitting the dimer of lanthanum tribromide, in the gas", "about": "Each species is calculated as one uncharged molecule in vacuum, in its lowest form found, whatever its form in a real solid, liquid or vapour. Molecules are chosen to fill series, and some have never been made.", "series": ["Splitting the dimer of MBr3, in the gas", "Splitting the dimer of LaZ3, in the gas"], "method": {"program": "The DFT code, in Gaussian basis sets, with all electrons and scalar relativity (X2C).", "structures": "Shapes, conformers and spins were searched with the learned potential OrbMol-v2. The lowest few of each spin were then relaxed in PBE0-D3(BJ), which also gave the harmonic vibrations. That used x2c-TZVPPall on C and H, and the energies' basis on other atoms.", "energies": "Single points on those structures, each with a search for lower electronic states, in x2c-TZVPPall (quadruple zeta from K on) with added diffuse functions, and with no counterpoise correction. Open shells are unrestricted, and so is a singlet where that lowers it. Each species has the spin that is lowest in ωB97M-V, which is the main method. ωB97M(2) is a double hybrid.", "CCSD(T)": "On restricted Hartree–Fock orbitals, in x2c-TZVPPall, plus MP2's change on going to x2c-QZVPPall with added diffuse functions. Hf to Hg instead have cc-pwCVTZ-PP and cc-pwCVQZ-PP, with core potentials. The valence is correlated, with any shells just under it, and the rest is frozen. It isn't extrapolated to a complete basis.", "thermal_terms": "An ideal gas at 1 bar, of rigid rotors with PBE0-D3(BJ)'s unscaled harmonic vibrations. The entropy of modes under about 100 cm⁻¹ is damped by Grimme's formula. Only one conformer counts, so entropies and free energies of floppy molecules are rough. All the methods share these terms, and the spin–orbit shift.", "charges_and_bond_orders": "Intrinsic charges and spin populations come from the DFT code's own form of intrinsic atomic orbitals, and bond orders are Wiberg–Mayer indices in similar orbitals.", "spin_orbit_coupling": "Its shift is that of self-consistent two-component PBE0, in a triple-zeta basis with spin–orbit core potentials on heavy atoms. A light degenerate radical has its first-order lowering instead, and a free F, Cl or Br atom has its hydride's shift plus that lowering (an atom's from the DFT code's built-in PBE atom)."}, "check_against_measurements": "This reaction counts as unchecked, as the check had too few cases like it. On 20 measured enthalpies of splitting dimers (halides of Li, Na, K, Al, Ga, In, Sn and Fe, and Al2Me6), ωB97M-V is off by a mean of 5 kJ/mol (3.1%), and passes the marks that were set beforehand.", "check_of_the_search": "Of 139 random reactions that were searched again, with 2.5 times the effort and other random starts, 0 of 263 species and 2 of 32 saddles came out over 4 kJ/mol lower. The largest fall in a barrier was 41 kJ/mol (13%). The reaction enthalpies moved by a mean of 0.1 kJ/mol (0.04%). That leaves out 1 whose repeat hadn't ended.", "products_less_reactants": {"enthalpy_at_298_K_kJ_per_mol": {"ωB97M-V": 199.2, "PBE0-D3(BJ)": 188.8, "r²SCAN-D4": 182.5, "ωB97M(2)": 205.0, "CCSD(T)": 207.3}, "agreement": "The 5 values agree on its sign. They span 25 kJ/mol, or 12% of ωB97M-V's.", "its_parts_kJ_per_mol": {"ωB97M-V electronic energy": 204.4, "spin–orbit shift": -0.3, "PBE0-D3(BJ) zero-point energy": -2.2, "heating to 298 K": -2.8}, "PBE0-D3(BJ)_entropy_at_298_K_J_per_mol_K": 176, "ωB97M-V_Gibbs_energy_at_1_bar_kJ_per_mol": {"298 K": 147, "500 K": 108, "700 K": 69}, "D3(BJ)_dispersion's_part_of_PBE0's_value_kJ_per_mol": 24.8}, "ceilings_on_the_rate": {"method": "A rough ceiling, as no path was searched: the equilibrium constant, times the rate at which the two products would rejoin if every collision of hard spheres 5 Å across did so, and at most kT/h. A barrier to rejoining, a change of spin or the need to line up makes the real rate lower, perhaps by powers of ten. It's the forward rate alone, in the high-pressure limit, so a small molecule at a reactor's pressure can be far slower, and a surface far faster. The rates aren't checked against measurements, and an error of 10 kJ/mol changes one 8-fold at 300 °C. The methods share their entropies, whose error can be tenfold too, and isn't in the spread.", "200 °C": {"log10_of_the_rate_per_s": {"ωB97M-V": -3.3, "PBE0-D3(BJ)": -2.2, "r²SCAN-D4": -1.5, "ωB97M(2)": -4.0, "CCSD(T)": -4.2}, "spread_across_methods_in_powers_of_ten": 2.7, "in_ωB97M-V": {"set_by": "the products' parting", "ΔH_kJ_per_mol": 196, "log10_of_the_prefactor_of_exp(−ΔH/RT)_per_s": 18.3}}, "300 °C": {"log10_of_the_rate_per_s": {"ωB97M-V": 0.6, "PBE0-D3(BJ)": 1.5, "r²SCAN-D4": 2.1, "ωB97M(2)": 0.0, "CCSD(T)": -0.2}, "spread_across_methods_in_powers_of_ten": 2.3, "in_ωB97M-V": {"set_by": "the products' parting", "ΔH_kJ_per_mol": 195, "log10_of_the_prefactor_of_exp(−ΔH/RT)_per_s": 18.3}}, "400 °C": {"log10_of_the_rate_per_s": {"ωB97M-V": 3.3, "PBE0-D3(BJ)": 4.1, "r²SCAN-D4": 4.6, "ωB97M(2)": 2.9, "CCSD(T)": 2.7}, "spread_across_methods_in_powers_of_ten": 1.9, "in_ωB97M-V": {"set_by": "the products' parting", "ΔH_kJ_per_mol": 193, "log10_of_the_prefactor_of_exp(−ΔH/RT)_per_s": 18.3}}}, "species": [{"species": "[LaBr3]2", "name": "lanthanum tribromide dimer", "formula": "Br6La2", "spin": "singlet", "starts_relaxed": {"by the learned potential": 56, "by DFT, until clearly higher": 7}, "in_PBE0-D3(BJ)": {"bonds_to_the_centre": [{"ligand": "Br", "count": 1, "binds": "bridging", "distances_Å": {"La–Br": [2.8, 3.24]}, "sum_of_those_bonds'_orders": 1.13, "ligand's_intrinsic_charge_e": -0.31}, {"ligand": "Br", "count": 2, "distances_Å": {"La–Br": 2.73}, "bond_order": 1.04, "relaxed_force_constant_N_per_m": 147, "ligand's_intrinsic_charge_e": -0.35}, {"ligand": "Br", "count": 1, "binds": "bridging", "distances_Å": {"La–Br": [2.878, 3.05]}, "sum_of_those_bonds'_orders": 1.15, "ligand's_intrinsic_charge_e": -0.31}, {"ligand": "Br", "count": 1, "binds": "bridging", "distances_Å": {"La–Br": [2.862, 3.078]}, "sum_of_those_bonds'_orders": 1.14, "ligand's_intrinsic_charge_e": -0.31}, {"ligand": "Br", "count": 1, "distances_Å": {"La–Br": 2.715}, "bond_order": 1.09, "relaxed_force_constant_N_per_m": 145, "ligand's_intrinsic_charge_e": -0.34}], "angles_degrees": {"Br–La–Br": [85, 87, 127, 129]}, "distance_between_the_centres_Å": 3.934, "bond_order_between_the_centres": 0.05, "centre's_charge_e": {"intrinsic": 1.0, "Bader": 2.02}, "dipole_moment_D": 3.86, "highest_filled_level_eV": -8.03, "orbital_gap_eV": 5.23, "zero_point_energy_kJ_per_mol": 11.4, "entropy_at_298_K_J_per_mol_K": 587, "strongest_harmonic_infrared_bands_[cm⁻¹,km/mol]": [[126, 32], [181, 32], [217, 128], [232, 92], [243, 70]], "atoms_Å": "La 0.000 0.000 0.000; Br -0.181 -2.689 0.761; Br -2.001 1.549 -1.024; Br 1.483 0.351 2.441; La 2.931 -2.160 1.492; Br 2.868 -4.691 2.490; Br 2.475 -0.767 -1.215; Br 5.472 -1.237 1.730"}}, {"species": "LaBr3", "name": "lanthanum tribromide", "formula": "Br3La", "spin": "singlet", "starts_relaxed": {"by the learned potential": 16, "by DFT, until clearly higher": 3}, "in_PBE0-D3(BJ)": {"bonds_to_the_centre": [{"ligand": "Br", "count": 3, "distances_Å": {"La–Br": 2.726}, "bond_order": 1.05, "relaxed_force_constant_N_per_m": 140, "ligand's_intrinsic_charge_e": -0.37}], "angles_degrees": {"Br–La–Br": [119]}, "centre's_charge_e": {"intrinsic": 1.11, "Bader": 2.03}, "dipole_moment_D": 1.43, "highest_filled_level_eV": -8.4, "orbital_gap_eV": 5.7, "zero_point_energy_kJ_per_mol": 4.6, "entropy_at_298_K_J_per_mol_K": 381, "strongest_harmonic_infrared_bands_[cm⁻¹,km/mol]": [[193, 1], [239, 174]], "atoms_Å": "La 0.000 0.000 0.000; Br 0.609 1.445 -2.230; Br 1.995 -0.706 1.716; Br -2.405 -1.272 0.158"}}], "notes_on_the_results": {"remarks": ["The dimer is bridged by 3 Br."]}, "run_times": ["search over shapes, conformers and spins, with the learned potential OrbMol-v2, 2 runs (4 to 8 atoms): 15 to 85 s each on 4 vCPUs (AMD EPYC).", "PBE0-D3(BJ) relaxations and vibrations, in the DFT code (8 atoms): 2,593 s on 16 vCPUs (Intel Xeon).", "single points in four functionals, with PBE0's charges and bond orders, in the DFT code (8 atoms): 242 s on 16 vCPUs (AMD EPYC).", "PBE0-D3(BJ) relaxations and vibrations, in the DFT code (4 atoms): 968 s on 4 vCPUs (AMD EPYC).", "single points in four functionals, with PBE0's charges and bond orders, in the DFT code (4 atoms): 225 s on 4 vCPUs (AMD EPYC).", "PBE0 single points without and with spin–orbit coupling, in the DFT code (8 atoms): 53 s on 8 vCPUs (AMD EPYC).", "CCSD(T) in a triple-zeta basis, and MP2 in a quadruple-zeta one, in the DFT code (8 atoms): 46 s on one H200.", "PBE0 single points without and with spin–orbit coupling, in the DFT code (4 atoms): 15 s on 4 vCPUs (AMD EPYC).", "CCSD(T) in a triple-zeta basis, and MP2 in a quadruple-zeta one, in the DFT code (4 atoms): 104 s on 16 vCPUs (Intel Xeon)."]}